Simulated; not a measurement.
{"property": "binding of a point defect to a dislocation", "host": "GaAs", "host_structure": "zinc-blende", "dislocation": "30° Shockley partial", "burgers_vector": "1/6⟨112⟩, 2.31 Å long", "line": "⟨110⟩", "glide_plane": "{111}", "core": "Ga core", "form": "glide set, with its core atoms paired along the line", "defect": "S in place of As", "series": ["Substitutes for As, and its vacancy, at the 30° Shockley partial (Ga core) in GaAs, by defect", "S in place of As at the dislocations of GaAs, by dislocation"], "definition": "The defect's energy in the perfect crystal less that at its best place found at the core, each over the same cell without it, so that a positive value means attraction. The defect is defined by the atoms added and removed, and may take any shape. The main value has the Fermi level at the middle of each method's own gap, and on each side the charge that HSE06 makes stable there, among those found. The cores' own bands keep their filling.", "cell": "A periodic cell of 576 atoms, 16.0 Å long along the line, has two straight dislocations of opposite sign, joined by a ribbon of intrinsic stacking fault. Each lies 19 Å from the nearest other, and the cell was strained to cancel its mean stress, except along the line. The two cores are chemically unlike, and can carry opposite charges, which shifts each one's electrostatic potential. One dislocation takes the defect.", "method": "Plane-wave PAW DFT in our DFT code, at 0 K, with no vibrations or spin–orbit coupling. Every run has a cutoff of 330 eV (the middle of its fade, and below the program's default for many elements), with our DFT code's larger frozen core for As, and Gaussian smearing of 0.01 eV. r²SCAN relaxed the structures, at its own lattice. The values in HSE06 and a dielectric-dependent r²SCAN hybrid (8.6% exact exchange, which is 1/ε∞ in r²SCAN) are single points on those. Each supercell's energy follows our DFT code's search for lower electronic states, magnetic ones included. The reference is a perfect supercell of 576 atoms with the same length along the line. Forces are under 0.02 eV/Å, at the k-point (¼, ¼, ¼). Charged cells have Kumagai and Oba's correction, with r²SCAN's static permittivity (a mean of 13.7), and the two cells are aligned by the potential at the atoms farthest from the cores. A charge counts only where our own test finds its carriers bound to the defect, and not spread through the cell or along a core. A carrier that only a hybrid's own relaxation would trap is missed.", "search": "At the core the learned potential PET-MAD made 68 relaxations, from unlike sites and from random leaps. At each charge of the main search another learned potential relaxed 48 starts. DFT relaxed 15 structures: the lowest of those and some sites picked for their strain or bonding, and at other charges its own lowest and some with a bond opened. The perfect crystal was searched likewise, with 3 in DFT.", "known_errors": "This kind of calculation missed its small check against measurements. In Si, r²SCAN binds neutral O 44% and neutral B 90% more strongly than measured, and neutral Au 53% more weakly, though measurements average over sites. A weaker check of sites, mostly against images of nitride alloys, passed with 9 of 10: in eight cases in GaN, AlN and diamond (four from one experiment) r²SCAN puts the solute on the observed side of the core, as its size alone would, and in GaN it picks the dislocation that gathers more Al, but not the one that gathers more Mg. Binding energies in other hosts, and the charge levels, are unchecked. In 15 repeats, a cell with 1.8 times the atoms changed r²SCAN's binding by 0.025 eV (3%) on average, and by up to 0.08 eV (20%) for a charged dopant in GaAs. In 5, a longer line changed it by 0.016 eV (1%) on average. In 29 random cases, two searches from different seeds, one twice as wide and neither with exchanges of atoms, gave main values within 0.05 eV in 25. For a vacancy and an interstitial in SiC they differed by 0.6 and 0.7 eV (19 and 66%). In 6 cases the energy at some charge differed by over 0.1 eV, so the other charges and the levels are less sure. On 67 bindings in 14 semiconductors, r²SCAN in VASP differed by 0.024 eV (2%) on average, and at most by 0.18 eV (43%), for Cu in InP. That leaves out five in which VASP ended in another spin state, and those in which it gave no value. In 58 tests of r²SCAN, PBEsol and RPBE on small cells, these settings gave forces within 0.5% of those at 600 eV with the default cores.", "doubts": ["A charged defect's binding here includes the electrostatic potential of a charged line, which depends on the distance to the other core, and in a real crystal on its screening."], "charge": {"at_the_core": 1, "in_the_perfect_crystal": 1}, "binding_energy_eV": {"r²SCAN": 0.45, "HSE06": 0.47, "dielectric-dependent r²SCAN hybrid": 0.46}, "agreement": "All find attraction. They span 0.02 eV, or 4% of their mean size.", "by_charge": {"+1": {"r²SCAN at the core": "4 Ga at 2.42–2.48 Å, 0.0 μB", "r²SCAN in the perfect crystal": "4 Ga at 2.49 Å, 0.0 μB", "binding_eV": {"r²SCAN": 0.45, "HSE06": 0.47}}, "0": {"r²SCAN at the core": "changes the other dislocation's bonds, probably by passing carriers to it", "r²SCAN in the perfect crystal": "leaves electrons in a band"}, "−1": {"r²SCAN at the core": "changes the other dislocation's bonds, probably by passing carriers to it", "r²SCAN in the perfect crystal": "leaves electrons in a band"}}, "charge_levels": {"about": "Transitions between the charges that count, in eV above the perfect crystal's valence edge, so with no shallow, hydrogen-like ones. HSE06 has only the charges that r²SCAN makes stable in or near its gap, at the core or in the crystal. The core's are given only within the window in which the clean core stays neutral, as judged by the clean array's bands and by opening a bond to trap two carriers.", "r²SCAN": {"crystal's_gap": 0.96, "in_the_perfect_crystal": "none found", "window": [0.18, 0.88], "at_the_core": "none found", "binding_eV_with_the_Fermi_level_at_the_window's_ends": [0.45, 0.45]}, "HSE06": {"crystal's_gap": 1.36, "in_the_perfect_crystal": "none found", "window": [0.42, 1.27], "at_the_core": "none found", "binding_eV_with_the_Fermi_level_at_the_window's_ends": [0.47, 0.47]}}, "by_place": {"about": "r²SCAN's binding at each unlike place that it relaxed, with the charge +1 there and in the perfect crystal.", "columns": ["x from the core's middle (Å)", "y", "the clean site's volume (% over the crystal's)", "nearest atoms", "binding (eV)"], "rows": [[0.1, 3.1, -0.4, "4 Ga at 2.42–2.48 Å", 0.45], [0.1, 3.1, 0.1, "4 Ga at 2.41–2.51 Å", 0.44], [-2.1, -0.3, -0.2, "4 Ga at 2.42–2.51 Å", 0.39], [2.3, -0.4, 0.6, "4 Ga at 2.42–2.52 Å", 0.39], [-1.1, 6.4, -2.5, "4 Ga at 2.43–2.49 Å", 0.23], [2.1, -0.3, 9.2, "4 Ga at 2.47–2.57 Å", 0.21], [-0.4, -3.6, 4.4, "4 Ga at 2.39–2.94 Å", 0.0], [8.8, -10.2, 0.1, "4 Ga at 2.48–2.50 Å", -0.01, "between the dislocations"]]}, "structures_in_r²SCAN": {"about": "Of the main states. Atoms are given in Å from the guest, with z along the line, and at the core y normal to {111}. The crystal's nearest neighbours are 2.45 Å apart. A Löwdin charge depends on its basis, and suits only a comparison of the two places.", "clean_core": {"period_ang": 8.02, "in_8.02_ang_of_line": {"rings_of_3_4_5_or_7_atoms": {"5": 3}, "atoms_without_their_four_usual_neighbours": {"Ga bonded to 3 As and 1 Ga": 2}}, "shortest_and_longest_bonds_ang": {"Ga–As": [2.41, 2.56], "Ga–Ga": [2.48, 2.48]}, "least_and_greatest_bond_angle_deg": [88, 129]}, "at_the_core": {"ang_from_the_core's_middle": 3.1, "side": "the extra half-plane's (compressed)", "clean_site's_Voronoi_volume_percent_over_the_crystal's": -0.4, "clean_site's_neighbours": {"Ga": 4}, "electron's_potential_energy_at_the_clean_site_over_the_far_atoms'_eV": 0.36, "nearest_atoms": "4 Ga at 2.42–2.48 Å", "ang_off_its_site": 0.05, "host_atoms_that_moved_over_0.3_bonds": 0, "Lowdin_charge_e": -0.09, "moment_added_to_the_cell_muB": 0.0, "charge_correction_eV": 0.06, "atoms": ["S 0.00 0.00 0.00", "Ga -1.10 0.71 -2.04", "Ga 2.32 0.72 -0.20", "Ga -0.01 -2.37 0.72", "Ga -1.14 0.81 2.05", "As -3.35 -0.16 -1.85", "As 3.39 -0.19 1.77", "As -1.11 3.15 -2.02", "As 2.32 3.15 -0.16", "As 1.96 -3.37 -0.42", "As -1.13 3.22 1.96", "As 0.05 -0.05 3.96", "As -3.35 -0.19 2.13", "Ga 0.07 -2.36 3.21", "As -2.13 -3.43 0.25", "As 0.06 -0.08 -4.05", "As 3.39 -0.14 -2.24"]}, "in_the_perfect_crystal": {"nearest_atoms": "4 Ga at 2.49 Å", "ang_off_its_site": 0.0, "host_atoms_that_moved_over_0.3_bonds": 0, "Lowdin_charge_e": -0.1, "moment_added_to_the_cell_muB": 0.0, "charge_correction_eV": 0.06, "atoms": ["S 0.00 0.00 0.00", "Ga 2.34 0.83 0.00", "Ga -1.17 0.83 2.03", "Ga 0.00 -2.49 0.00", "Ga -1.17 0.83 -2.03", "As -1.15 3.27 1.99", "As -1.15 3.27 -1.99", "As 2.29 3.27 0.00", "As -3.47 -0.01 1.99", "As -3.47 -0.01 -1.99", "As 3.45 -0.01 -2.01", "As 3.45 -0.01 2.01", "As 1.16 -3.25 2.01", "As 1.16 -3.25 -2.01", "As -2.32 -3.25 0.00", "As 0.01 -0.01 4.00", "As 0.01 -0.01 -4.00"]}}, "run_times": ["r²SCAN relaxation of the host alone in the dipole's cell, with a search for lower electronic states, in our DFT code (576 atoms): 48 s on one H200.", "a search of a defect's sites and shapes, with the learned potential PET-MAD, 2 runs (576 atoms): 137 to 141 s each on 16 vCPUs (AMD EPYC, Intel Xeon).", "r²SCAN relaxation of the defect in the dipole's cell, with a search for lower electronic states, in our DFT code, 14 runs (576 atoms): 46 to 283 s each on one H200.", "r²SCAN relaxation of the defect in the dipole's cell, with a search for lower electronic states, in our DFT code (576 atoms): 46 s on one H100.", "relaxations with a learned potential, and not DFT, 6 runs (576 atoms): 4 to 7 s each on one shared H100.", "HSE06 single point of the defect in the dipole's cell, with a search for lower electronic states, in our DFT code (576 atoms): 92 s on one H200.", "HSE06 single point of the host alone in the dipole's cell, with a search for lower electronic states, in our DFT code (576 atoms): 93 s on one H100.", "r²SCAN relaxation of carriers that the clean core traps, in the dipole's cell, with a search for lower electronic states, in our DFT code, 2 runs (576 atoms): 45 to 261 s each on one H200.", "HSE06 single point of carriers that the clean core traps, in the dipole's cell, with a search for lower electronic states, in our DFT code (576 atoms): 93 s on one H200.", "dielectric-dependent r²SCAN hybrid single point of the defect in the dipole's cell, with a search for lower electronic states, in our DFT code (576 atoms): 129 s on one H200.", "dielectric-dependent r²SCAN hybrid single point of the host alone in the dipole's cell, with a search for lower electronic states, in our DFT code (576 atoms): 113 s on one H200.", "r²SCAN relaxation of the host alone in the perfect supercell, with a search for lower electronic states, in our DFT code (576 atoms): 41 s on one H100.", "r²SCAN relaxation of the defect in the perfect supercell, with a search for lower electronic states, in our DFT code, 3 runs (576 atoms): 45 to 90 s each on one H200.", "HSE06 single point of the defect in the perfect supercell, with a search for lower electronic states, in our DFT code (576 atoms): 91 s on one H200.", "HSE06 single point of the host alone in the perfect supercell, with a search for lower electronic states, in our DFT code (576 atoms): 87 s on one H200.", "dielectric-dependent r²SCAN hybrid single point of the defect in the perfect supercell, with a search for lower electronic states, in our DFT code (576 atoms): 111 s on one H200.", "dielectric-dependent r²SCAN hybrid single point of the host alone in the perfect supercell, with a search for lower electronic states, in our DFT code (576 atoms): 114 s on one H200.", "HSE06 single point of the defect in the dipole's cell, with a search for lower electronic states, in our DFT code (576 atoms): 97 s on one H100."]}